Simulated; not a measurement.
{"step": "TiF4* → TiF3* + F*", "covered_by": "Si*, 12 in the cell, or 8.8 a nm²", "face": "C54-TiSi₂(111)", "about": "Part of a network of reactions for the thermal atomic layer deposition of TiSi2 on itself. The slab was cut from the crystal at rev-vdW-DF2's lattice (a = 4.805, b = 8.267, c = 8.541 Å), and is 6.9 Å thick, with its lowest 42% of atoms held and Si outermost. In rev-vdW-DF2 it had the lowest surface energy of 26 endings of 9 low-index faces that aren't polar, each in its smallest cell, at chemical potentials midway between those of the film's equilibria with its two neighbouring solids. In rev-vdW-DF2's tests of this slab with Cl, CO and an adatom, a finer k-mesh than the energies' moved an energy of adsorption by up to 0.01 eV (1.1%), a wider cell (where the site was the same) by 0.006 eV (0.5%), and more held layers by 0.04 eV (3.5%), where the percentages are of those energies' mean size. The film is taken to be this form of the crystal, though it may grow in another, or be amorphous.", "method": "Plane-wave PAW DFT in our DFT code. rev-vdW-DF2 made the structures and vibrations, from starts that learned potentials proposed, and r²SCAN+rVV10, optB88-vdW and RPBE are single points on those structures. optB88-vdW is close kin to rev-vdW-DF2, so their agreement shows little. RPBE has no dispersion, so it binds large fragments too weakly, to the slab and to each other. A star marks what is adsorbed. Energies are electronic, with no zero-point energy unless they say so. PET-MAD ran with D3 dispersion. The slab is Ti24Si48, with its lowest 30 atoms held, in a cell of 1.36 nm² by 25 Å, with a dipole correction. Its k-mesh is 2×2 shifted for structures and 3×3 for energies, which are extrapolated from a Gaussian smearing of 0.2 eV. Each energy had a search for lower electronic states. rev-vdW-DF2's also tested for a magnet, and the other methods have spin only where it found one. In a bond or a structure the slab's atoms are marked (s) and the layer's (l), and z is from the slab's highest atom under the layer alone. Atoms count as bonded within 1.22 times the sum of their covalent radii plus 0.1 Å, and hollows of different stacking aren't told apart. Wavenumbers are with the slab held still, so by the reduced mass the stretch of a bond to one of its atoms is too low, by up to about half where that atom is much the lighter. The layer is held still too, so the stretch of a heavy atom's bond to one of its light atoms can be several times too low. The layer serves as the surface. Its atoms stay near their places in the lowest arrangement found in which all touch the slab, and none of the slab's moves by over about 1.8 Å. Each energy is taken against that layer alone. Whatever the equation names is added to the whole layer. Whether such a layer would form, or last at a process's temperature, isn't tested here. Each reactant and product is at its lowest found, in a cell of its own with the whole layer. But TiF4* was sought by landing the free molecule, so a lower form may lie behind a barrier. A path may pass through such a form, and the values still count from the given one.", "the_layer_alone_in_rev-vdW-DF2": {"copies_by_their_bonds": {"Si to 4 Si and 2 Ti": 6, "Si to 2 Si and 1 Ti": 6}, "contacts_of_bonding_length_between_copies": {"Si–Si": 12}, "it_rebuilds_the_face": "It moves atoms of the slab by up to about 1.2 Å."}, "search": "The learned potential PET-MAD began 18 scans and 40 guesses with the bonds half made, and refined the lowest. DFT tried 3 of its lowest paths, and a lower one may exist. Moves between sites are taken to be faster than the step.", "known_errors": ["Against 15 barriers of small molecules on Ru, Rh, Ir and NiAl, derived from measurements (three are those of functionals that match molecular beams, one of them RPBE), the mean absolute error was 0.41 eV (46% of the mean size) in rev-vdW-DF2, 0.50 (55%) in r²SCAN+rVV10, 0.35 (39%) in optB88-vdW and 0.16 (18%) in RPBE. On average rev-vdW-DF2 put the 7 from the gas 0.56 eV (77%) too low, the 5 splittings on the surface 0.29 eV (31%) too low and the 3 recombinations 0.28 eV (22%) too high. In rev-vdW-DF2, 29 differences between them of over 0.2 eV (0.87 on average) were 58% off, and 86% had the right sign. So rev-vdW-DF2 missed our pass mark (0.2 eV and 25%, with differences under 50% off and 85% right in sign). RPBE met it. Trends between faces are barely tested. No measured case had a halogen, a precursor or a large ligand, or was on Mo or a silicide.", "In all 26 whole reactions that were checked against tabulated enthalpies (of metal halides, carbonyls and RuO₄), all four methods put the way from the gaseous precursor to the film too far uphill, by a mean 1.6 to 1.9 eV a molecule (47% to 57% of the mean size). Their spread doesn't show this error, and how it's shared among the steps is unknown.", "That check is of clean faces. Among spectators only two values were checked, water's binding among O on Ru and CO's barrier to burning among O on Rh (with 0.44 of a layer, against the measured 0.5), and the mean absolute error was 0.18 eV (20% of the mean size) in rev-vdW-DF2, 0.33 (37%) in r²SCAN+rVV10, 0.18 (21%) in optB88-vdW and 0.27 (30%) in RPBE. These are too few for a pass.", "A lower arrangement may exist. A fragment that is no step's reactant has seldom had such a start.", "Of 161 random states and tops on covered faces, a search twice as long from another seed found one lower by over 0.1 eV for 29 (18%), by 1.12 eV at most, and only a higher one for 25. It found one for 1 of the 2 that had none.", "In 14 random cases with no spin in the narrower cells, VASP's r²SCAN+rVV10 gave the saddles' heights over their two ends within 0.008 eV of this program's on average (1.0% of their mean size), and 0.04 eV at worst."], "outcome": "The top is a saddle that was converged on DFT's forces, with a negative curvature along its mode. DFT relaxations from its two sides gave the structures before and after it. Those could stop at 0.05 eV/Å, so either may be a shelf and no true minimum. It's the highest point of a path of several stages, not all of which DFT followed. The saddle's mode hardly changes the reacting Ti–F distance, so it's mainly another motion, such as a turn, a slide or an approach to the slab.", "top_above_the_reactants_eV": {"covered": {"rev-vdW-DF2": 0.57, "r²SCAN+rVV10": 0.53, "optB88-vdW": 0.53, "RPBE": 0.8, "range": "0.27 eV, 44% of their mean size (0.04 eV without RPBE)"}, "clean": {"rev-vdW-DF2": 0.17, "r²SCAN+rVV10": 0.16, "optB88-vdW": 0.12, "RPBE": 0.58}}, "top_above_the_free_molecule_eV": {"covered": {"rev-vdW-DF2": 0.32, "r²SCAN+rVV10": 0.19, "optB88-vdW": 0.18, "RPBE": 0.93, "range": "0.75 eV, 185% of their mean size (0.14 eV without RPBE)", "signs": "agree"}, "clean": {"rev-vdW-DF2": -0.05, "r²SCAN+rVV10": -0.12, "optB88-vdW": -0.19, "RPBE": 0.68}}, "top_above_the_products_eV": {"covered": {"rev-vdW-DF2": 0.61, "r²SCAN+rVV10": 0.7, "optB88-vdW": 0.52, "RPBE": 0.59, "range": "0.18 eV, 30% of their mean size (0.18 eV without RPBE)"}, "clean": {"rev-vdW-DF2": 0.35, "r²SCAN+rVV10": 0.37, "optB88-vdW": 0.3, "RPBE": 0.49}}, "reaction_energy_eV": {"covered": {"rev-vdW-DF2": -0.03, "r²SCAN+rVV10": -0.17, "optB88-vdW": 0.01, "RPBE": 0.2, "range": "0.37 eV, 361% of their mean size (0.18 eV without RPBE)", "signs": "differ, but only by RPBE's"}, "clean": {"rev-vdW-DF2": -0.17, "r²SCAN+rVV10": -0.2, "optB88-vdW": -0.18, "RPBE": 0.09}}, "rise_of_the_top_from_the_clean_face_eV": {"rev-vdW-DF2": 0.37, "r²SCAN+rVV10": 0.31, "optB88-vdW": 0.36, "RPBE": 0.26, "range": "0.11 eV, 34% of their mean size (0.06 eV without RPBE)", "signs": "agree"}, "rates": {"about": "By transition-state theory, at kT/h over the highest in free energy of the top and the two sides, with no tunnelling, diffusion or count of equivalent paths. Where two fragments meet, a constant is per site, and is to be multiplied by both coverages. The adsorbate's atoms vibrate harmonically on a rigid slab, with imaginary modes and those under 50 cm⁻¹ raised to that, which understates the entropy of what is loosely bound. They leave out the layer's own vibrations and the entropy of its arrangements.", "°C": [200, 300, 400], "forward": {"rev-vdW-DF2_zero_point_change_to_the_top_eV": -0.01, "rev-vdW-DF2_prefactor_over_the_top_at_300_°C_per_s": "4.2e+11", "log10_rate_constant_per_s": {"rev-vdW-DF2": [5.6, 6.6, 7.4], "r²SCAN+rVV10": [6.1, 7.1, 7.7], "optB88-vdW": [6.0, 7.0, 7.7], "RPBE": [3.2, 4.7, 5.7], "range": [2.9, 2.4, 2.0], "range_without_RPBE": [0.5, 0.5, 0.3]}}, "backward": {"rev-vdW-DF2_zero_point_change_to_the_top_eV": 0.0, "rev-vdW-DF2_prefactor_over_the_top_at_300_°C_per_s": "1.0e+12", "log10_rate_constant_per_s": {"rev-vdW-DF2": [5.6, 6.7, 7.5], "r²SCAN+rVV10": [4.6, 5.9, 6.8], "optB88-vdW": [6.4, 7.4, 8.1], "RPBE": [5.7, 6.8, 7.6], "range": [1.8, 1.5, 1.3], "range_without_RPBE": [1.8, 1.5, 1.3]}}, "from_the_gas": {"about": "Of an ideal gas that is trapped at every collision, and then either leaves or takes this step, on 15 sites a nm².", "collisions_per_site_and_s_at_10_Pa": [7300.0, 6600.0, 6100.0], "log10_chance_per_collision": {"rev-vdW-DF2": [-7.4, -6.6, -6.0], "r²SCAN+rVV10": [-6.1, -5.5, -5.1], "optB88-vdW": [-5.9, -5.3, -5.0], "RPBE": [-13.9, -12.0, -10.6], "range": [8.0, 6.7, 5.6], "range_without_RPBE": [1.5, 1.3, 1.0]}}}, "in_rev-vdW-DF2": {"apart": {"TiF4*": "no bond to the slab", "TiF3*": "Ti to 2 Si", "F*": "F to 1 Si"}, "along_the_path": {"before": {"eV_against_the_top_on_the_structures_mesh": -0.35, "parting_Ti1–F4_Å": 2.12, "bonded": "Ti to 1 Si; F to 1 Si"}, "top": {"eV_against_the_top_on_the_structures_mesh": 0.0, "parting_Ti1–F4_Å": 3.92, "bonded": "Ti to 2 Si; F to 1 Si"}, "after": {"eV_against_the_top_on_the_structures_mesh": -0.08, "parting_Ti1–F4_Å": 4.16, "bonded": "Ti to 2 Si; F to 1 Si"}}, "at_the_top": {"bonds_to_the_slab_Å": {"Ti1–Si(l)": [2.62, 2.89], "F4–Si(l)": [1.64]}, "own_bonds_Å": {"Ti1–F2": 1.77, "Ti1–F3": 1.76, "Ti1–F5": 1.78}, "bader_charge_e": -0.65, "bader_charges_e": {"Ti1": 2.06, "F2": -0.59, "F3": -0.61, "F4": -0.87, "F5": -0.64}, "work_function_eV": {"the_layer_alone": 5.03, "with_it": 5.48}, "wavenumbers_cm-1": "27i 34 53 107 110 118 120 171 178 196 256 587 655 711 744", "structure_Å": "Ti1 0.00 0.00 3.04; F2 -1.05 -0.93 4.11; F3 1.67 -0.17 3.57; F4 -2.05 -3.31 2.58; F5 -0.65 1.65 3.18; Si(l) 0.64 0.72 0.31; Si(l) -0.25 -1.64 1.01; Si(l) -2.27 -3.33 0.96"}}, "notes": ["TiF4* is taken as it lands from the gas, with no full bond from its Ti to the slab. A form with one may be much lower, and may be the one in which it lands on another face.", "In RPBE the reactant lies above the free molecule at this structure, so barriers and rates from that state mean little there."], "run_times": ["a search for a fragment's layers with the learned potential PET-MAD (102 atoms): 2,171 s on 16 vCPUs (AMD EPYC).", "anneals by molecular dynamics, and relaxations with a learned potential, and not DFT (84 atoms): 143 s on one shared H100.", "relaxations with a learned potential, and not DFT (84 atoms): 1 s on one shared H100.", "rev-vdW-DF2 relaxation of a slab in our DFT code, 3 runs (84 atoms): 35 to 68 s each on 16 vCPUs (AMD EPYC).", "rev-vdW-DF2 single point on a slab in our DFT code, with a search for lower electronic states, 4 runs (84 to 89 atoms): 19 to 446 s each on 16 vCPUs (AMD EPYC).", "a search for a fragment's poses with the learned potential PET-MAD (89 atoms): 668 s on 16 vCPUs (AMD EPYC).", "a search for a step's saddles with the learned potential PET-MAD (89 atoms): 1,808 s on 16 vCPUs (AMD EPYC).", "rev-vdW-DF2 search for a saddle and its ends in our DFT code, with the learned potential PET-MAD choosing the steps (89 atoms): 964 s on 16 vCPUs (AMD EPYC).", "r²SCAN+rVV10 single point on a slab in our DFT code, with a search for lower electronic states, 2 runs (84 to 89 atoms): 125 to 530 s each on 16 vCPUs (AMD EPYC, Intel Xeon).", "optB88-vdW single point on a slab in our DFT code, with a search for lower electronic states, 2 runs (84 to 89 atoms): 71 to 198 s each on 16 vCPUs (Intel Xeon).", "RPBE single point on a slab in our DFT code, with a search for lower electronic states, 2 runs (84 to 89 atoms): 39 to 77 s each on 16 vCPUs (AMD EPYC, Intel Xeon).", "rev-vdW-DF2 force constants of an adsorbate by finite differences in our DFT code (89 atoms): 697 s on 16 vCPUs (Intel Xeon)."]}